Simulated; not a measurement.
{"formula": "TaNb2B4", "space_group": "Immm", "property": "plasma frequency and Fermi velocity", "method": {"name": "r²SCAN", "program": "The DFT code and BoltzTraP2 26.3.1", "known_error": "In our tests on 28 metals, its plasma frequencies missed the measured ones by 13% in the median and were mostly too high, most of all in the magnets Fe and FeSn, at 1.7 and 2.6 times the measured."}, "notes": ["BoltzTraP2 interpolated the bands from 484 irreducible k-points. The sums over the Fermi surface are at 300 K, without spin–orbit coupling. The plasma frequency is Drude's, unscreened. All electrons are taken to have one mean free path λ, which isn't calculated. Correlations that make electrons heavier are left out."], "structure": {"cell": {"a": 3.141, "b": 3.292, "c": 14.081}, "sites": [["Ta", "2a", 0, 0, 0], ["Nb", "4j", 0.5, 0, 0.1849], ["B", "4i", 0, 0, 0.436], ["B", "4j", 0.5, 0, 0.3683]], "relaxed_in": "r²SCAN", "starting_structure": "a calculated one from the Open Quantum Materials Database"}, "values": {"plasma_frequency_eV": 5.78, "rms_fermi_velocity_1e5_m_per_s": 7.07, "resistivity_times_mean_free_path_1e-16_ohm_m2": 10.9, "lowest_plasma_frequency_eV": 5.38, "highest_plasma_frequency_eV": 6.34, "resistivity_times_mean_free_path_along_best_axis_1e-16_ohm_m2": 9.05, "resistivity_times_mean_free_path_along_worst_axis_1e-16_ohm_m2": 12.7}, "ground_state": {"method": "r²SCAN", "program": "dft", "energy_above_hull_meV_per_atom": 15, "magnetic_order": "none"}, "notes_on_the_results": {"notes": ["The plasma frequency is 6.34 eV along a, 5.59 along b and 5.38 along c, with a root mean square of 5.78. On their own k-mesh, these sums have 0.27 states per eV and atom at the Fermi level.", "The resistivity times λ is 9.05 × 10⁻¹⁶ Ω m² along a, 11.6 along b and 12.7 along c, with a harmonic mean of 10.9."]}, "run_times": {"this_property": ["r²SCAN single point with band energies, 2 runs (7 atoms, 640 k-points): 13 s (bands at 192 k-points) and 21 s (bands at 320 k-points) on 4 vCPUs (AMD EPYC).", "r²SCAN single point with band energies (7 atoms, 640 k-points, bands at 484 k-points): 10 s on 16 vCPUs (AMD EPYC).", "BoltzTraP2, band interpolation and Boltzmann transport, 2 runs (7 atoms, 4 bands): 12 s (192 irreducible k-points) and 12 s (484 irreducible k-points) on 4 vCPUs (Intel Xeon).", "Together these used 6.5 vCPU-minutes."]}}